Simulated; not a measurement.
{"property": "adsorption energy beyond DFT", "adsorbate": "EtOH", "adsorbate_name": "ethanol", "adsorbate_formula": "C2H6O", "surface": "bare cubic TaN(100), distorted", "series": ["Adsorption of water and the alcohols, ROH, on bare cubic TaN(100), distorted, changing the group R", "Adsorption of ethyl compounds, EtX, on bare cubic TaN(100), distorted, changing the head group X", "Adsorption of EtOH on the bare (100) faces of cubic nitrides and carbides, changing the compound"], "definition": "The energy of the slab with one adsorbate, less those of the relaxed clean slab and the free adsorbate, so that a negative one means binding. It has no zero-point, thermal or spin–orbit term.", "slab": "The slab was cut from the bulk crystal, with 3 atomic layers. The lowest is held at the bulk's places. The best arrangements from annealing with the learned potential PET-MAD-S were at most 0.01 eV lower in DFT. Its cell has 48 Ta and 48 N, and one adsorbate on one side, which is 0.65 per nm².", "structures": "A value beyond DFT is from single points on r²SCAN+rVV10's lattice and structures, and not at its own minimum. The structure with the adsorbate is the lowest found in which it stays whole, from poses that learned potentials proposed. Its O is bonded to 1 Ta of the surface.", "methods": {"RPA": "Exact exchange and the RPA's correlation on PBEsol's orbitals, with PAW, cutoffs of 570 eV for the orbitals and 200 eV for the response, and the DFT code's own corrections for that cutoff and for the mesh. It takes the whole slab, without spin, in a cell 22 Å high, with a shifted 2×2 mesh, and the free adsorbate in a box. The slab has Fermi–Dirac smearing of 0.1 eV.", "the functionals": "Plane-wave PAW DFT, with a dipole correction and Gaussian smearing of 0.2 eV, extrapolated to none. r²SCAN+rVV10 relaxed the slabs at a cutoff of 570 eV with a Γ-centred 3×3 mesh. rev-vdW-DF2 and vdW-DF2 each relaxed the lowest structure and its references again, with no search of its own (so a looser form may be lower in it) and with the slab scaled to its own lattice, at 510 eV (570 for vdW-DF2). The free adsorbate is in a box, at Γ with 0.01 eV of smearing, relaxed from a conformer that the learned potential OrbMol chose. The DFT code's cutoffs are the middle of a smooth edge, and its single points have its search for lower electronic states. The slab's runs have no spin."}, "known_errors": {"beyond DFT": "This sort of face and adsorbate is unchecked against measurements. In tests of convergence alone, a finer mesh or a higher response cutoff moved the RPA by 0.01 eV (1%) on average.", "the functionals": "Against 5 measured energies of small molecules on RuO₂, IrO₂ and TiN, r²SCAN+rVV10 failed our check. It missed them by 0.47 eV on average (41% of their mean), mostly binding too strongly. The other methods' errors in the energies were 31% in rev-vdW-DF2, 17% in vdW-DF2 and 36% in RPBE. Against the RPA on its own structures, on Cu, Ru, Mo and TiN, r²SCAN+rVV10 bound molecules more strongly by 0.42 eV on average (44%, in 38 cases), and atoms and radicals by 0.45 eV (12%, in 17). rev-vdW-DF2 did so by 21% and 13%. In 70 random cases, two searches that were at least as thorough as this one differed by over 0.05 eV in five (by up to 1.2 eV, or about 50%), and in a sixth only one of them found a minimum with the molecule whole. So a lower structure is missed in a few per cent or more. In 25 cases, 1.3 to 2 times the area moved the energy by 0.02 eV on average (1%), and 0.19 at most. On ten metallic faces two more held layers moved CO's and O's energies by 0.06 eV on average (2%), and by 0.13 at most. "}, "notes": ["Real cubic TaN has vacancies. This perfect, thin slab distorts, which lifts one top N in four and lowers the energy by about 0.17 eV for each top Ta. That pattern is this cell's, not a measured one, and an adsorbate can change it.", "The energies here count from a higher, metastable form."], "adsorption_energy_eV": {"RPA": -1.04, "r²SCAN+rVV10": -1.28, "rev-vdW-DF2": -1.1, "vdW-DF2": -1.04}, "agreement": "All the methods agree on the sign.", "structure": {"about": "In Å, from the slab's nearest atom, with z along the outward normal.", "cell_ang": [[12.409, 0.0, 0.0], [0.0, 12.409, 0.0], [0.0, 0.0, 26.0]], "adsorbate": ["C -0.51 -3.09 3.01", "C -1.82 -2.58 2.47", "O -1.63 -1.51 1.51", "H 0.03 -2.30 3.54", "H 0.12 -3.48 2.21", "H -0.70 -3.90 3.72", "H -2.37 -3.35 1.92", "H -2.47 -2.20 3.26", "H -0.91 -0.90 1.78"], "nearest_atoms_of_the_slab": ["N 0.00 0.00 0.00", "Ta -1.48 -1.52 -0.71", "N -3.10 -3.14 -0.63", "N 0.03 -3.15 -0.47", "N -3.16 -0.01 -0.65", "Ta -1.44 -4.79 -0.77", "Ta 1.40 -1.45 -0.73", "Ta -1.44 1.42 -0.76", "Ta 1.41 -4.81 -0.75", "N -0.04 -6.24 -0.06", "Ta -4.79 -4.60 -0.77"]}, "run_times": ["the RPA on PBEsol's orbitals, in the DFT code, 2 runs (96 to 105 atoms): 456 to 471 s each on one H200.", "the RPA on PBEsol's orbitals, for the free adsorbate, in the DFT code (9 atoms): 27 s on one H100."]}